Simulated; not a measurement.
{"formula": "Bi4V2O11", "space_group": "Cm", "property": "quasiparticle band gap", "method": {"name": "G₀W₀ from r²SCAN with the DFT code's correction for the incomplete basis, without phonons or spin–orbit coupling, but for the values that name the coupling", "program": "The DFT code, with the basis correction from", "known_error": "In our tests on 28 compounds of Ti, V or Cr, G₀W₀ from r²SCAN with the basis correction and the self-energy's diagonal alone missed 9 measured band gaps by 0.3 eV on average (by 6% in the median) and by 0.9 at worst, and was too wide in 7 and too narrow in 2. It lay from 0.27 eV below to 2.61 eV above the 19 measured optical gaps, which excitons can lower, and differed from them by 32% in the median. Spin–orbit coupling was included in 24 of those tests."}, "notes": ["For the gap with spin–orbit coupling, each band edge is moved as the coupling moves it in r²SCAN.", "Excitons absorb light below this gap: by some tens of meV in a covalent semiconductor, by up to several tenths of an eV in an oxide, and by 1 to 4 eV where molecular ions or separate groups, such as NO₂⁻ or VO₄³⁻, hold them.", "Coordinates of k are in the reciprocal axes of the conventional cell."], "caution": "The crystal's structure or ground state is in some doubt; see the notes after the results.", "structure": {"cell": {"a": 5.68, "b": 15.153, "c": 5.63, "beta": 92.21}, "sites": [["Bi", "4b", 0, 0.1612, 0], ["Bi", "4b", 0.0706, 0.3238, 0.4774], ["V", "2a", 0.0725, 0, 0.5125], ["V", "2a", 0.502, 0, 0.9422], ["O", "2a", 0.2795, 0, 0.119], ["O", "2a", 0.3731, 0, 0.6435], ["O", "2a", 0.9185, 0, 0.7546], ["O", "4b", 0.132, 0.3988, -0.0022], ["O", "4b", 0.3007, 0.2471, 0.2246], ["O", "4b", 0.3202, 0.2501, 0.7071], ["O", "4b", 0.4914, 0.4023, 0.3817]], "relaxed_in": "r²SCAN", "starting_structure": "a calculated one from the Alexandria database"}, "values": {"band_gap_eV": 3.95, "gap_type": "indirect", "valence_top_at": "Γ", "conduction_bottom_at": "near k = (0, 0.67, 0)", "least_direct_gap_eV": 4.07, "least_direct_gap_at": "Γ", "numerical_error_eV": 0.25, "quasiparticle_weight_at_valence_top": 0.76, "quasiparticle_weight_at_conduction_bottom": 0.74, "gap_between_the_same_states_in_r²SCAN_eV": 2.83, "gap_between_the_same_states_with_bare_exchange_eV": 13.1, "band_gap_with_spin_orbit_eV": 3.78, "conduction_bottom_with_spin_orbit_at": "near k = (0, 0.58, 0)", "least_direct_gap_with_spin_orbit_eV": 3.87}, "ground_state": {"method": "r²SCAN", "program": "dft", "energy_above_hull_meV_per_atom": 17, "band_gap_eV": 2.83, "band_gap_with_spin_orbit_eV": 2.65, "magnetic_order": "none"}, "notes_on_the_results": {"notes": ["At their nearest, the two edges' k-points lie 0.28 Å⁻¹ apart.", "On 24 k-points, with the screening and the empty bands cut off at 100 eV, G₀W₀'s gap is an unconverged 4.13 eV between the final edge states. Extrapolating the mesh, from 10 and 24 points, changes that by −0.01 eV. The DFT code's own correction for the incomplete basis, taken from two further runs on that finer mesh, one without it and one with it and with the program's own choice of bands and screening cutoff, changes it by −0.18 eV. An edge lies between the mesh's points, where the correction is interpolated. The numerical error is about ±0.25 eV, mostly from the basis. The basis's share of that error isn't measured for this crystal, but is taken as 40% of the correction, and at least 0.25 eV.", "The compact d levels of V converge very slowly with the basis in GW, so where they form a band edge, the gap rests on the DFT code's correction for that basis, and may be off by a few tenths of an eV. Its accuracy isn't established for V, where the error may be larger.", "As is usual, this G₀W₀ takes only the self-energy's diagonal, and linearises the quasiparticle equation. The weights Z are from the runs without the basis correction.", "The DFT code gives the quasiparticle levels and their correction for the basis, and our own scripts extrapolate them in k-points and interpolate them onto a denser mesh of k-points.", "The remaining notes are on the crystal's structure and ground state.", "The crystal's relaxation moved far from the starting structure.", "Such an estimate is often off by about 10 meV per atom. The estimate rests on a structure that a learned potential relaxed, and DFT didn't.", "Another structure of this formula, one from the Materials Project in space group P2_1/c, lies 11 meV per atom below the crystal."]}, "run_times": {"this_property": ["G₀W₀@r²SCAN quasiparticle energies with their ground state (17 atoms, 10 k-points, 626 bands, 100 eV screening cutoff): 51 s on 4 vCPUs (AMD EPYC).", "G₀W₀@r²SCAN quasiparticle energies with their ground state (17 atoms, 24 k-points, 626 bands, 100 eV screening cutoff): 37 s on 16 vCPUs (AMD EPYC).", "r²SCAN single point with band energies, 2 runs (17 atoms, 36 k-points): 14 s (bands at 11 k-points) and 15 s (bands at 3 k-points) on 4 vCPUs (AMD EPYC).", "G₀W₀@r²SCAN quasiparticle energies without the basis correction, with their ground state (17 atoms, 24 k-points, 626 bands, 100 eV screening cutoff): 1.7 min on 4 vCPUs (Intel Xeon).", "G₀W₀@r²SCAN quasiparticle energies with the basis correction, with their ground state (17 atoms, 24 k-points, 418 bands, 101 eV screening cutoff): 1.7 min on 4 vCPUs (Intel Xeon).", "r²SCAN+SOC single point with band energies (17 atoms, 36 k-points, with a search for the band edges over many further k-points): 26 s on 16 vCPUs (AMD EPYC).", "Together these used 36 vCPU-minutes."]}}